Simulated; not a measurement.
{"material": "A free film of tetragonal (P4₂/nmc) HfO2 with (110) faces, 6 layers of cations thick, at its crystal's own lattice, with 3 × (H2O taken up) on each face of the cell", "series": ["A free film of tetragonal (P4₂/nmc) HfO2 with (110) faces, 6 layers of cations thick, at its crystal's own lattice, with both faces ended alike. What changes is the ending.", "A free film of HfO2 with faces that come from the fluorite cube's {100}, 6 layers of cations thick, at its crystal's own lattice, with 3 × (H2O taken up) on each face of the cell. What changes is the phase and its face.", "A free film of tetragonal (P4₂/nmc) HfO2 with (110) faces, 6 layers of cations thick, at its crystal's own lattice, with n × (H2O taken up) on each face of the cell. What changes is the number n.", "A free film of a compound in the phase tetragonal (P4₂/nmc) with (110) faces, 6 layers of cations thick, at its crystal's own lattice, with 3 × (H2O taken up) on each face of the cell. What changes is the compound."], "method": "Plane-wave PAW DFT in VASP 6.6.1, with static nuclei and a 600 eV cutoff, on a neutral periodic film of Hf12O30H12 with 14 Å of vacuum and a dipole correction. It was cut from the crystal's r²SCAN+rVV10 structure (indexed on a cell of 3.565, 3.565 and 5.157 Å at 90.0°, 90.0° and 90.0°), with a face of 5.042 × 5.157 Å at 90.0°. Energies are on a 2×2 k-mesh that is shifted off Γ. Levels are on a 2×2 one with Γ, which can miss a band's edge, and so are HSE06's energies, as differences from r²SCAN+rVV10's. One-shot HSE06 is HSE06's energy and levels on r²SCAN+rVV10's orbitals, without self-consistency. There is no vibrational energy, substrate or electrode. The learned potential PET-MAD, with an electrostatic term of ours, relaxed 633 arrangements of a face on 1 cut of the crystal, with the inside held, and then 48 whole films. It also relaxed 6 starts made from the forms that like films take at another thickness or strain, in a smaller cell or in a like compound. With steps from PET-MAD, r²SCAN+rVV10 relaxed 4 structures, and this is the lowest that keeps the phase. The others ended +0.01, +0.02 and +0.02 eV from it. No larger cell was searched, and no other phase unless this film or a like one fell into it. Every atom was free, with no symmetry. The other functionals' values are single points on that structure and on its crystal's. By our own marks, a film keeps its phase if at most a twentieth of its middle layers' bonds break, as few are new, and as vectors they lie within 0.3 Å of the crystal's on average, and keep 40% of the differences between their lengths. A bond that moves by over 1.2 Å counts as broken.", "known_errors": ["r²SCAN+rVV10's adsorption energies of water, with no vibrations, against 10 heats measured on oxides' powders: 39% off on average (our mark is 25%), and 10 are too large in size; the changes between them are 59% off (mark 50%), and 26 of 33 go the right way. This missed our marks.", "r²SCAN+rVV10's adsorption energies of water and ammonia, with no vibrations, against 6 from thermal desorption off single faces of TiO2 and MgO: 24% off on average (our mark is 25%), and 5 are too large in size; the changes between them are 40% off (mark 50%), and 6 of 6 go the right way. This met our marks.", "r²SCAN+rVV10's surface energies with water, against 7 measured on powders: 62% off on average (our mark is 25%), and 0 are too large in size; the changes between them are 92% off (mark 50%), and 13 of 17 go the right way. This missed our marks.", "The crystals' ionisation energies in HSE06, one-shot or self-consistent, against 9 from photoemission on oxides and GaN: 7% off on average (our mark is 10%), and 3 are too large in size; the changes between them are 71% off (mark 50%), and 24 of 27 go the right way. This missed our marks.", "A search with twice the effort, from another seed, found a lower form, by over 0.02 J/m², in 3 of 34 films with an ending or moved ions that keep their phase. The largest gain was 0.09 J/m², or 8% of their mean surface energy.", "The records give the forms so found, but a film with no such start may have missed as much.", "With hydrogen on the faces, the levels depend on which of several nearly tied arrangements is lowest. In 33 of our first 94 watered films with several forms, those within 0.1 eV of each other differed by over 0.5 eV in the vacuum's step, and by up to 1.9 eV, or 30% of an ionisation energy.", "In PBEsol, Quantum ESPRESSO's energies for each area differ from VASP's by 1.1% on average, in 82 of our bare films.", "On average over the 348 of our bare HfO2 films that had both, one-shot HSE06 differs from self-consistent HSE06 by 0.3% in the energy for each area, +0.05 eV (+0.6%) in the ionisation energy and +0.13 eV (+2.5%) in the gap.", "Another code, our DFT code, with its own PAW files, puts the polar, antipolar and tetragonal crystals' r²SCAN+rVV10 energies over the monoclinic's within 2.1 meV per cation of VASP's, and within 3.5%."], "doubts": ["Some of these results are doubtful; see the notes after them."], "thickness_at_the_crystal's_density_nm": 1.51, "r²SCAN+rVV10_phase": "Of the 48 bonds that its middle has as cut, it has broken 0, and it has made 0 new. As vectors they lie 0.02 Å from the crystal's, and have 99% of the differences between their lengths. The coordination there is 6.9. So it keeps its phase.", "energies": {"about": "The film's energy over that of its crystal and the gases, for the area of its two faces, so it's their mean. The cell takes up 6 H2O, as free molecules at 0 K.", "surface_energy_J_per_m2": {"r²SCAN+rVV10": -0.641, "r²SCAN": -0.613, "PBEsol": -0.685, "LDA": -1.181, "one-shot HSE06": -0.396, "HSE06": -0.403}, "the_compound's_usual_phase": "monoclinic (P2₁/c)", "the_film's_energy_over_that_phase's_crystal_and_the_gases_meV_per_cation": {"r²SCAN+rVV10": -45.6, "r²SCAN": -18.4, "PBEsol": -50.4, "LDA": -204.9, "one-shot HSE06": 48.2, "HSE06": 45.7}, "its_own_crystal's_part_of_that_meV_per_cation": {"r²SCAN+rVV10": 127.8, "r²SCAN": 147.5, "PBEsol": 134.8, "LDA": 114.6, "one-shot HSE06": 155.5, "HSE06": 154.7}, "coverage": "11.54 × (H2O taken up) per nm²", "energy_of_the_change_from_the_bare_film_eV": {"for": "each (H2O taken up)", "r²SCAN+rVV10": -1.583, "r²SCAN": -1.414, "PBEsol": -1.411, "LDA": -1.858, "one-shot HSE06": -1.224, "HSE06": -1.225, "methods_agree_on_the_sign": "yes"}}, "r²SCAN+rVV10_stress": {"about": "The film's stress beyond its crystal's, as the mean of its two faces. It's positive where a face would shrink, and x is along the cell's first axis.", "surface_stress_N_per_m": {"xx": -0.9, "yy": 0.25, "xy": 0.01}}, "levels_eV": {"the_top's_vacuum_over_the_bottom's": {"r²SCAN+rVV10": 0.01, "r²SCAN": 0.01, "PBEsol": 0.01, "LDA": 0.01, "HSE06": 0.01}, "about_the_edges": "Against the vacuum beside each face. The film's own edges are its last filled and first empty levels, wherever in the film they lie. The crystal's edges are those of the bulk, placed by the mean potential at the middle layers' cations, so they leave out surface states and confinement.", "the_film's_own_edges": {"r²SCAN+rVV10": {"top": {"ionisation_energy": 5.98, "electron_affinity": 0.88}, "bottom": {"ionisation_energy": 5.96, "electron_affinity": 0.87}, "gap": 5.09}, "one-shot HSE06": {"top": {"ionisation_energy": 6.75, "electron_affinity": 0.83}, "bottom": {"ionisation_energy": 6.74, "electron_affinity": 0.82}, "gap": 5.92}, "HSE06": {"top": {"ionisation_energy": 6.73, "electron_affinity": 0.94}, "bottom": {"ionisation_energy": 6.72, "electron_affinity": 0.93}, "gap": 5.79}}, "the_crystal's_edges": {"r²SCAN+rVV10": {"top": {"ionisation_energy": 6.07, "electron_affinity": 0.9}, "bottom": {"ionisation_energy": 6.06, "electron_affinity": 0.89}, "gap": 5.17}, "one-shot HSE06": {"top": {"ionisation_energy": 6.78, "electron_affinity": 0.44}, "bottom": {"ionisation_energy": 6.77, "electron_affinity": 0.42}, "gap": 6.34}, "HSE06": {"top": {"ionisation_energy": 6.79, "electron_affinity": 0.55}, "bottom": {"ionisation_energy": 6.78, "electron_affinity": 0.54}, "gap": 6.24}}, "change_in_the_crystal's_ionisation_energy_from_the_bare_film_as_the_faces'_mean": {"r²SCAN+rVV10": -2.24, "one-shot HSE06": -2.23, "HSE06": -2.25, "methods_agree_on_the_sign": "yes"}}, "r²SCAN+rVV10_structure": {"about": "Coordinations are Hoppe's effective ones, with their weighted bond lengths. An anion's charge is Bader's, with its hydrogens'. A face's anions are those down to 1.2 Å under its outer layer of cations.", "space_group_within_0.05_A": "P-1", "its_cut_leaves_two_like_faces": true, "the_crystal": {"coordination": 6.8, "bond_A": 2.143, "bader_charge_e": 2.67, "anions": ["8 O on 4 cations at 2.21 Å, -1.33 e"]}, "layers_of_cations_from_the_top": {"coordination": [7.7, 6.3, 6.9, 6.9, 6.3, 7.7], "bond_A": [2.184, 2.122, 2.148, 2.148, 2.122, 2.184], "bader_charge_e": [2.7, 2.66, 2.67, 2.67, 2.66, 2.7]}, "spacings_between_them_A": [2.522, 2.516, 2.524, 2.516, 2.522], "their_changes_from_the_crystal's_percent": [0.0, -0.2, 0.1, -0.2, 0.0], "each_face's_anions_and_any_foreign_ones_inside": {"top": ["1 O on 4 cations at 2.22 Å, -1.33 e", "4 OH on 2 cations at 2.20 Å, -0.68 e", "1 OH2 on 0 cations, -0.01 e"], "bottom": ["1 O on 4 cations at 2.22 Å, -1.33 e", "4 OH on 2 cations at 2.20 Å, -0.68 e", "1 OH2 on 0 cations, -0.01 e"]}, "cell_A": [[5.042, 0.0, 0.0], [0.0, 5.157, 0.0], [0.0, 0.0, 34.9]], "fractional_positions": {"H": "0.9167 0.7162 0.7993; 0.8354 0.8349 0.7603; 0.2735 0.2043 0.7409; 0.1846 0.7140 0.7404; 0.5449 0.9649 0.7176; 0.9562 0.4619 0.7157; 0.0424 0.0399 0.2843; 0.4536 0.5368 0.2824; 0.8137 0.7876 0.2597; 0.7250 0.2975 0.2591; 0.1622 0.6662 0.2397; 0.0800 0.7844 0.2007", "O": "0.9700 0.8439 0.7807; 0.3160 0.1740 0.7144; 0.6847 0.8311 0.7139; 0.1835 0.6760 0.7130; 0.8171 0.3287 0.7120; 0.2321 0.2959 0.6464; 0.2677 0.7955 0.6454; 0.7694 0.7060 0.6452; 0.7314 0.2061 0.6439; 0.2519 0.2019 0.5727; 0.2461 0.7015 0.5722; 0.7463 0.7971 0.5721; 0.7552 0.2978 0.5715; 0.2487 0.2992 0.5005; 0.7496 0.7018 0.5000; 0.2493 0.7991 0.5000; 0.7502 0.2017 0.4995; 0.2437 0.2030 0.4286; 0.2526 0.7038 0.4279; 0.7528 0.7995 0.4279; 0.7469 0.2991 0.4274; 0.2671 0.2953 0.3561; 0.2292 0.7954 0.3548; 0.7309 0.7059 0.3546; 0.7665 0.2055 0.3537; 0.1815 0.1731 0.2879; 0.8151 0.8257 0.2870; 0.3138 0.6706 0.2861; 0.6825 0.3278 0.2857; 0.0271 0.6570 0.2193", "Hf": "0.5052 0.5034 0.6811; 0.9947 0.0039 0.6800; 0.0010 0.4973 0.6085; 0.4981 0.9970 0.6081; 0.5005 0.5011 0.5362; 0.9985 0.0012 0.5362; 0.0003 0.4998 0.4639; 0.4983 0.9998 0.4638; 0.5007 0.5040 0.3920; 0.9976 0.0039 0.3916; 0.0040 0.4977 0.3201; 0.4932 0.9981 0.3189"}}, "notes_on_the_results": {"doubts": ["Some of its molecules are on no cation, and can turn at little cost, so its levels and the vacuum's step are those of just one of many nearly tied arrangements.", "The bare film keeps this phase only while its symmetry is held, and the ending's energy counts from that held film."]}, "run_times": ["a crystal's r²SCAN+rVV10 relaxation in VASP, with steps from PET-MAD (12 atoms): 264 s on 8 vCPUs (AMD EPYC).", "a search of the faces with the learned potential PET-MAD, 5 runs (36 to 54 atoms): 266 to 581 s each on 16 vCPUs (AMD EPYC, Intel Xeon).", "a film's r²SCAN+rVV10 relaxation in VASP, with steps from PET-MAD, 18 runs (36 to 54 atoms): 452 to 2,230 s each on 16 vCPUs (AMD EPYC, Intel Xeon).", "relaxations with the learned potential PET-MAD, 6 runs (36 to 54 atoms): 39 to 121 s each on 8 vCPUs (AMD EPYC, Intel Xeon).", "a film's single points in VASP, in r²SCAN+rVV10, r²SCAN, PBEsol and the LDA, with Bader's charges by critic2, 2 runs (36 to 54 atoms): 549 to 639 s each on 16 vCPUs (AMD EPYC).", "a film's one-shot HSE06 single point in VASP, after one in r²SCAN+rVV10, 2 runs (36 to 54 atoms): 351 to 575 s each on 16 vCPUs (AMD EPYC).", "a film's HSE06 single point in VASP, after one in r²SCAN+rVV10, 2 runs (36 to 54 atoms): 1,329 to 2,668 s each on 32 vCPUs (AMD EPYC).", "a crystal's single points in VASP, in r²SCAN+rVV10, r²SCAN, PBEsol and the LDA, with Bader's charges by critic2, 2 runs (12 atoms): 212 to 288 s each on 8 vCPUs (AMD EPYC).", "a crystal's one-shot HSE06 single point in VASP, after one in r²SCAN+rVV10, 3 runs (12 atoms): 132 to 157 s each on 8 vCPUs (AMD EPYC).", "a crystal's HSE06 single point in VASP, after one in r²SCAN+rVV10 (12 atoms): 391 s on 16 vCPUs (Intel Xeon).", "a crystal's HSE06 single point in VASP, after one in r²SCAN+rVV10, 2 runs (12 atoms): 583 to 947 s each on 32 vCPUs (AMD EPYC).", "a crystal's r²SCAN+rVV10 relaxation in VASP, with steps from PET-MAD (12 atoms): 473 s on 16 vCPUs (AMD EPYC).", "a crystal's single points in VASP, in r²SCAN+rVV10, r²SCAN, PBEsol and the LDA, with Bader's charges by critic2 (12 atoms): 176 s on 16 vCPUs (AMD EPYC).", "a molecule's r²SCAN+rVV10 relaxation in VASP, and its single points in the other functionals (3 atoms): 457 s on 16 vCPUs (AMD EPYC)."]}